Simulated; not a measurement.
{"formula": "Co2RuIr", "space_group": "I-4m2", "property": "electric field gradients and quadrupole couplings", "method": {"name": "r²SCAN", "program": "dft", "known_error": "These runs use the DFT code's usual PAW data, as the ground state did."}, "notes": ["The gradients are for atoms at rest. Vzz is the tensor's principal value of largest size. A coupling is the size of eQVzz/h, for the isotope's tabulated quadrupole moment Q (Stone, IAEA, INDC(NDS)-0833, 2021). A site's number counts its element's sites in the structure's order.", "Spin–orbit coupling is left out, which can move the gradients at and beside Ir. In our tests it moved some heavy elements' by next to nothing, and Bi's in Bi₂Se₃ by over half.", "The gradients are those of the magnetic state, whose order, uneven filling of the orbitals or slight distortion can give a site a gradient or an asymmetry that the structure's symmetry forbids. Where it makes a site's atoms differ, the largest is given. An NQR line leaves out the hyperfine field of that order, which would split it.", "The remaining notes are on the crystal's structure and ground state.", "r²SCAN puts the magnetic metals Cr, Fe and Co too low in energy beside many of their compounds, so one that has been made can seem unstable, most of all where that element is among its competing phases.", "r²SCAN can give a metal moments that are too large, or that the real one lacks, and can choose the wrong order."], "caution": "Some of these results are doubtful; see the notes after them.", "structure": {"cell": {"a": 3.66, "c": 7.452}, "sites": [["Co", "2a", 0, 0, 0], ["Co", "2c", 0, 0.5, 0.25], ["Ru", "2b", 0, 0, 0.5], ["Ir", "2d", 0, 0.5, 0.75]], "relaxed_in": "r²SCAN", "starting_structure": "a calculated one from the Alexandria database"}, "values": {"sites": {"Co1": {"Vzz_1e21_V_per_m2": -2.88, "asymmetry": 0.0, "isotope": "59Co", "quadrupole_coupling_size_MHz": 29.3, "highest_NQR_line_MHz": 6.27}, "Co2": {"Vzz_1e21_V_per_m2": 1.43, "asymmetry": 0.0, "isotope": "59Co", "quadrupole_coupling_size_MHz": 14.5, "highest_NQR_line_MHz": 3.11}, "Ru": {"Vzz_1e21_V_per_m2": -0.56, "asymmetry": 0.0, "isotope": "101Ru", "quadrupole_coupling_size_MHz": 6.2, "highest_NQR_line_MHz": 1.86}, "Ir": {"Vzz_1e21_V_per_m2": -2.78, "asymmetry": 0.0, "Vzz_axis": "along c", "isotope": "191Ir", "quadrupole_coupling_size_MHz": 54.8, "highest_NQR_line_MHz": 27.4}}}, "ground_state": {"method": "r²SCAN", "program": "dft", "energy_above_hull_meV_per_atom": 144, "magnetic_order": "ferromagnetic"}, "notes_on_the_results": {"notes": ["By Löwdin's projections in the DFT code, Ir's d orbitals hold 7.97 electrons, and dxy + dx²−y² − (dxz + dyz)/2 − dz² is +0.07, with z along the axis of Vzz. These counts move charge from anions to cations, so they compare only between sites with like neighbours, and to about 0.03 electron. A positive imbalance makes Vzz more positive, but uneven p orbitals, which aren't counted, often outweigh it.", "The gradient at Ir is less sure than the known error says.", "At Co1, Co2 and Ru, a coarser mesh of k-points may change the gradient by up to a quarter, or by 0.04 × 10²¹ V/m² where it is small."]}, "run_times": {"this_property": ["r²SCAN single point with electric field gradients (4 atoms, 21,296 k-points, spin-polarised): 3.6 min on 16 vCPUs (Intel Xeon).", "r²SCAN single point with electric field gradients on a coarser k-mesh as a check (4 atoms, 8,192 k-points, spin-polarised): 3.3 min on 4 vCPUs (Intel Xeon).", "r²SCAN single point (4 atoms, 4,800 k-points, spin-polarised): 3.2 min on 4 vCPUs (AMD EPYC).", "Together these used 83 vCPU-minutes."]}}